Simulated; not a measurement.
{"formula": "SeO2", "space_group": "P4_2/mbc", "property": "Seebeck coefficient against doping and temperature", "of": {"carriers": "electrons"}, "method": {"name": "Boltzmann equation at a constant relaxation time, on HSE06's bands with spin–orbit coupling, as our own script fitted them to its levels and r²SCAN's", "program": "The DFT code and BoltzTraP2 26.3.1", "known_error": "In our only tests with gaps over 1 eV in r²SCAN, on three oxides and TiCoSb, whose gaps reach 2.2 eV, it fell short of all 14 measured coefficients, typically by a third. Our checks add no k-points between the lines that a note describes, so a value can occasionally be off by several times what they show, above all where many bands cross near an edge, as in a supercell."}, "notes": ["Each mass is that of one parabolic band with as many electrons and the same conductivity or Seebeck coefficient.", "The values without an axis are for grains of all orientations side by side.", "While one sign of carrier conducts, the coefficient depends on how the relaxation time changes with energy, and not on its length. The second set of values has scattering in proportion to the density of states, which in doped crystals missed measurements by more, nearly always falling short, and sometimes had the wrong sign.", "The highest power factor is sought among the dopings of 10¹⁷ to 10²¹ per cm³ that give the coefficient the carriers' own sign, and leave the Fermi level within 0.5 eV of the gap.", "Doping only moves the Fermi level in the static crystal's bands, which is crude at 10²¹ per cm³. Phonon drag and polarons are left out, and whether the crystal can be so doped or so heated isn't calculated.", "The remaining notes are on the crystal's structure and ground state.", "The gap in r²SCAN+rVV10 is typically 20 to 30% too narrow, by our tests."], "values": {"net_doping_per_cm3": [1e+18, 1e+19, 1e+20, 1e+21], "seebeck_coefficient_microvolt_per_K": {"300 K": [-545, -349, -170, -49], "600 K": [-658, -460, -268, -110], "900 K": [-732, -534, -339, -164]}, "seebeck_coefficient_with_scattering_by_density_of_states_microvolt_per_K": {"300 K": [-476, -280, -96, 9], "600 K": [-575, -377, -184, -23], "900 K": [-645, -446, -251, -73]}, "seebeck_coefficient_by_axis_microvolt_per_K": {"a": {"300 K": [-543, -347, -169, -56], "600 K": [-660, -463, -271, -116], "900 K": [-734, -536, -340, -165]}, "c": {"300 K": [-546, -350, -171, -44], "600 K": [-656, -458, -266, -106], "900 K": [-731, -533, -338, -164]}}, "conductivity_over_relaxation_time_1e18_per_ohm_m_s": {"300 K": [0.039, 0.39, 3.6, 20], "600 K": [0.025, 0.25, 2.4, 16], "900 K": [0.016, 0.16, 1.6, 12]}, "conductivity_over_relaxation_time_by_axis_1e18_per_ohm_m_s": {"a": {"300 K": [0.021, 0.21, 1.9, 11], "600 K": [0.014, 0.14, 1.3, 8.6], "900 K": [0.0088, 0.088, 0.85, 6.7]}, "c": {"300 K": [0.075, 0.74, 7.0, 38], "600 K": [0.048, 0.48, 4.5, 29], "900 K": [0.031, 0.3, 2.9, 22]}}, "fermi_level_above_the_conduction_band_bottom_eV": {"300 K": [-0.1, -0.04, 0.04, 0.16], "600 K": [-0.27, -0.15, -0.03, 0.12], "900 K": [-0.48, -0.31, -0.12, 0.08]}, "conductivity_mass_in_electron_masses": {"300 K": [0.72, 0.73, 0.78, 1.4], "600 K": [1.1, 1.1, 1.2, 1.8], "900 K": [1.8, 1.8, 1.8, 2.4]}, "seebeck_mass_in_electron_masses": {"300 K": [1.5, 1.5, 1.6, 1.6], "600 K": [1.8, 1.8, 1.8, 2.0], "900 K": [2.1, 2.1, 2.1, 2.3]}, "highest_power_factor_over_relaxation_time_1e10_W_per_m_K2_s": {"300 K": 11, "600 K": 22, "900 K": 32}, "doping_at_that_power_factor_per_cm3": {"300 K": 2e+20, "600 K": 4e+20, "900 K": 9e+20}, "seebeck_coefficient_at_that_power_factor_microvolt_per_K": {"300 K": -136, "600 K": -168, "900 K": -169}, "gap_of_these_bands_eV": 5.05}, "structure": {"cell": {"a": 8.283, "c": 5.065}, "sites": [["Se", "8h", 0.1352, 0.207, 0], ["O", "8g", 0.3622, 0.8622, 0.25], ["O", "8h", 0.0586, 0.8278, 0]], "relaxed_in": "r²SCAN+rVV10", "starting_structure": "a measured one from the Crystallography Open Database"}, "ground_state": {"method": "r²SCAN+rVV10", "program": "dft", "energy_above_hull_meV_per_atom": 0, "magnetic_order": "none"}, "notes_on_the_results": {"notes": ["The bands are r²SCAN's, corrected by a fit to HSE06's own levels at 36 k-points. Near the edges the fit misses a point that is left out of it by about 5 meV, on average.", "The bands have a gap of 5.05 eV, against a gap of 4.04 eV in r²SCAN with spin–orbit coupling.", "Within 0.3 eV of their bottom, the conduction bands have minima at M (one valley, shared by 2 bands), at Γ (one valley, 0.08 eV higher), at a point near k = (0.17, 0.17, 0) (4 valleys, 0.21 eV higher), at Γ (one valley, 0.25 eV higher) and further off at other points. Here k is in the reciprocal axes of the conventional cell. Valleys with a barrier of under 15 meV between them count as one. Where two bands cross, the interpolation can make the crossing look like a valley.", "The sums count the calculated bands' states within 1.2 eV of the band edges, with BoltzTraP2's limit on the Fermi function's argument (fd._FD_XMAX) set to 60. For the second set, our script finds the mean squared velocity at each energy in bins of 0.005 meV, on up to eight randomly shifted k-meshes.", "BoltzTraP2 interpolated the bands from 279 k-points that symmetry leaves distinct, and misses further points near the edges by about 2 meV. The crystal's lattice planes lie up to 8.3 Å apart, so each k-point near a band edge was put on a line of 16 across the zone, at right angles to those planes. As a check, the sums were repeated with lines of half as many, with other random shifts. That changes the given tables of Seebeck coefficients and conductivities by 4% or less, with a coefficient's size taken as at least 86 μV/K and at most 500."]}, "run_times": {"this_property": ["r²SCAN single point, 2 runs (24 atoms): 8 s (24 k-points) and 16 s (128 k-points) on 4 vCPUs.", "r²SCAN single point with band energies (24 atoms, 24 k-points, bands at 38 k-points): 5 s on 16 vCPUs (AMD EPYC).", "r²SCAN single point with band energies (24 atoms, 24 k-points, bands at 10 k-points): 12 s on 4 vCPUs (AMD EPYC).", "r²SCAN+SOC single point with band energies, 9 runs (24 atoms, 24 k-points): from 13 s (bands at 6 k-points) to 1.9 min (bands at 64 k-points) on 16 vCPUs, summing to 6.0 min.", "Gaussian-process model of a hybrid's correction to the bands, 3 runs: 1 to 2 s each on 4 vCPUs (AMD EPYC), summing to 5 s.", "HSE06+SOC single point with band energies, 4 runs (24 atoms, 12 k-points, light settings): from 95 s (bands at 6 k-points) to 1.8 min (bands at 9 k-points) on 32 vCPUs (AMD EPYC), summing to 6.8 min.", "BoltzTraP2, band interpolation and Boltzmann transport, 2 runs (24 atoms, 21 bands): 13 s (279 irreducible k-points) and 19 s (141 irreducible k-points) on 4 vCPUs (AMD EPYC).", "BoltzTraP2, band interpolation and search for valleys (24 atoms, 21 bands, 94 irreducible k-points): 2 s on 4 vCPUs (AMD EPYC).", "Together these used 5.3 vCPU-hours."]}}